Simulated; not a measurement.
{"formula": "Sr2Sn3O8", "space_group": "P6_3mc", "property": "effective masses", "method": {"name": "r²SCAN without spin–orbit coupling or phonons, as the bare bands' conductivity masses, averaged over each edge's carriers at 300 K", "program": "The DFT code and BoltzTraP2 26.3.1", "known_error": "We have no test on bands as narrow as its holes', whose masses depend strongly on the functional, and whose real carriers often hop as small polarons, while in our tests the electrons' masses of 12 semiconductors were 8% off HSE06's."}, "notes": ["A carrier's mass is the harmonic mean over directions.", "The distance to the next band is the least at one k-point, among the states within 0.1 eV of the edge.", "Coordinates of k are in the reciprocal axes of the conventional cell.", "The remaining notes are on the crystal's structure and ground state.", "The gap in r²SCAN is typically 20 to 30% too narrow, by our tests."], "caution": "The crystal's structure or ground state is in some doubt; see the notes after the results.", "values": {"electron_mass_mₑ": 0.37, "electron_masses_by_direction_mₑ": {"in the ab plane": 0.32, "along c": 0.49}, "electron_density_of_states_mass_mₑ": 0.37, "effective_density_of_conduction_states_at_300_K_per_cm3": 5.6e+18, "conduction_bottom_at": "Γ", "distance_to_the_next_conduction_band_eV": 0.9, "hole_mass_mₑ": 8.3, "hole_masses_by_direction_mₑ": {"in the ab plane": 6.7, "along c": 16}, "hole_density_of_states_mass_mₑ": 17, "effective_density_of_valence_states_at_300_K_per_cm3": 1.7e+21, "valence_top_at": "near k = (0.29, 0.24, 0)", "distance_to_the_next_valence_band_eV": 0.0}, "structure": {"cell": {"a": 6.429, "c": 11.265}, "sites": [["Sr", "2b", "1/3", "2/3", 0], ["Sr", "2b", "1/3", "2/3", 0.3971], ["Sn", "6c", 0.1644, 0.8356, 0.6816], ["O", "2a", 0, 0, 0.083], ["O", "2b", "1/3", "2/3", 0.7815], ["O", "6c", 0.1568, 0.8432, 0.2706], ["O", "6c", 0.4758, 0.5242, 0.5818]], "relaxed_in": "r²SCAN", "starting_structure": "a calculated one from the Alexandria database"}, "ground_state": {"method": "r²SCAN", "program": "dft", "energy_above_hull_meV_per_atom": 126, "magnetic_order": "none"}, "notes_on_the_results": {"notes": ["The remaining notes are on the crystal's structure and ground state.", "Another structure of this formula, one built by analogy in space group C2/m, lies 106 meV per atom below the crystal."]}, "run_times": {"this_property": ["r²SCAN single point with band energies, 2 runs (26 atoms, 32 k-points): 17 s (bands at 1 k-point) and 51 s (bands at 24 k-points) on 4 vCPUs (Intel Xeon).", "r²SCAN single point with band energies, 3 runs (26 atoms, 32 k-points): from 43 s (bands at 133 k-points) to 1.8 min (bands at 320 k-points) on 16 vCPUs, summing to 3.4 min.", "r²SCAN single point with band energies (26 atoms, 32 k-points, bands at 70 k-points): 3 s on one H100 GPU.", "BoltzTraP2, band interpolation and Boltzmann transport (26 atoms, 7 bands, 187 irreducible k-points): 5 s on 4 vCPUs (AMD EPYC).", "Together these used 60 vCPU-minutes and 3 s of an H100."]}}